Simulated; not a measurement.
{"formula": "C16H12Cl2O4", "space_group": "P-1", "property": "orbital make-up of the electronic states", "method": {"name": "r²SCAN+rVV10, with Löwdin's projections of the states", "program": "our DFT code", "known_error": "In our tests on 61 crystals, our DFT code and VASP agreed within 0.05 eV on a centre and 1 point on a share nine times in ten, but another choice of orbitals often changes a share by 10 to 60% of itself, and typically moves a centre by 0.1 eV, or by 0.3 for an early metal's d and 0.7 for a metal's p."}, "notes": ["Our DFT code projects the states on free atoms' orbitals, made orthogonal by Löwdin's method, and our own script averages over energy, so counts and shares are approximate.", "A shell's centre is the mean energy of the middle 80% of its filled states, over all its element's atoms, and its marks are the means around their 10% and 90% points. Its count includes its share of the bonds, so a formally empty shell has one too.", "What a shell has below the lowest energy that is counted, as in the 2s bands of N, O and F, is left out, so its count can be short.", "Energies are from the valence-band top, and states are counted down to −12 eV. A shell may have gaps between its marks, so its centre is a mean and needn't be a level. Weight in a distant band can pull a mark far out, and the centre too.", "The shares of the highest filled and the lowest empty state are means over any states that are degenerate with them. Those within 0.3 eV can differ, since a flatter band nearby can outweigh that state.", "The rest of the states lies in shells that aren't named, such as most elements' outer s, or in no orbital, as between the atoms.", "The remaining notes are on the crystal's structure and ground state.", "In a crystal of molecules, the gap in r²SCAN+rVV10 was typically 35 to 45% narrower than by G₀W₀ in our tests."], "values": {"filled_shells": {"C 2p": {"electrons_per_atom": 2.7, "centre_eV": -4.58, "lower_mark_eV": -9.1, "upper_mark_eV": -0.7}, "H 1s": {"electrons_per_atom": 0.7, "centre_eV": -5.27, "lower_mark_eV": -9.5, "upper_mark_eV": -2.4}, "O 2p": {"electrons_per_atom": 4.5, "centre_eV": -3.51, "lower_mark_eV": -7.8, "upper_mark_eV": -0.5}, "Cl 3p": {"electrons_per_atom": 5.1, "centre_eV": -2.7, "lower_mark_eV": -6.1, "upper_mark_eV": -0.7}}, "shares_within_0.3_eV_of_the_valence_band_top_percent": {"C 2p": 68, "Cl 3p": 23, "O 2p": 8, "the rest": 1}, "shares_within_0.3_eV_of_the_conduction_band_bottom_percent": {"C 2p": 75, "O 2p": 17, "Cl 3p": 2, "H 1s": 1, "the rest": 4}, "shares_of_the_highest_filled_state_percent": {"C 2p": 66, "Cl 3p": 25, "O 2p": 8, "the rest": 1}, "shares_of_the_lowest_empty_state_percent": {"C 2p": 75, "O 2p": 18, "Cl 3p": 3, "H 1s": 1, "the rest": 4}}, "structure": {"cell": {"a": 7.588, "b": 7.885, "c": 12.512, "alpha": 104.14, "beta": 99.01, "gamma": 91.58}, "sites": [["C", "2i", 0.0487, 0.1053, 0.3764], ["C", "2i", 0.0525, 0.2384, 0.4737], ["C", "2i", 0.1045, 0.7242, 0.483], ["C", "2i", 0.1106, 0.9888, 0.6779], ["C", "2i", 0.1465, 0.3165, 0.1682], ["C", "2i", 0.1735, 0.1468, 0.1122], ["C", "2i", 0.1828, 0.4561, 0.1232], ["C", "2i", 0.2263, 0.3346, 0.528], ["C", "2i", 0.2396, 0.1162, 0.0121], ["C", "2i", 0.2462, 0.4281, 0.0214], ["C", "2i", 0.2647, 0.8179, 0.5358], ["C", "2i", 0.2658, 0.9482, 0.6335], ["C", "2i", 0.2755, 0.2556, 0.9682], ["C", "2i", 0.2831, 0.5709, 0.9678], ["C", "2i", 0.3529, 0.6294, 0.8018], ["C", "2i", 0.3889, 0.5259, 0.6909], ["H", "2i", 0.1013, 0.622, 0.4072], ["H", "2i", 0.115, 0.0934, 0.7528], ["H", "2i", 0.0981, 0.3427, 0.2473], ["H", "2i", 0.1449, 0.0375, 0.1466], ["H", "2i", 0.1728, 0.0759, 0.3452], ["H", "2i", 0.2379, 0.7081, 0.7922], ["H", "2i", 0.2647, -0.0159, 0.9704], ["H", "2i", 0.3308, 0.2335, 0.8919], ["H", "2i", 0.3874, 0.7884, 0.5034], ["H", "2i", 0.4361, 0.6112, 0.643], ["H", "2i", 0.4692, 0.7164, 0.8472], ["H", "2i", 0.4886, 0.4312, 0.7009], ["O", "2i", 0.2222, 0.432, 0.6315], ["O", "2i", 0.2852, 0.7267, 0.0095], ["O", "2i", 0.3153, 0.5046, 0.8635], ["O", "2i", 0.3588, 0.326, 0.4843], ["Cl", "2i", 0.1447, 0.6629, 0.1998], ["Cl", "2i", 0.4665, 0.0628, 0.7028]], "relaxed_in": "r²SCAN+rVV10", "starting_structure": "a measured one from the Crystallography Open Database"}, "ground_state": {"method": "r²SCAN+rVV10", "program": "our DFT code", "energy_above_hull_meV_per_atom": 244, "magnetic_order": "none"}, "run_times": {"this_property": ["Our DFT code, r²SCAN+rVV10 single point with density of states (68 atoms, 48 k-points, 320-point k-mesh for the density of states): 5.2 min on 16 vCPUs (Intel Xeon)."]}}